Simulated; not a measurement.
{"formula": "Sr3CaCu4O8", "space_group": "Pmmm", "property": "infrared spectrum", "method": {"name": "PBEsol+U (U = 7 eV on Cu), from the harmonic vibrations at Γ and the Born charges", "program": "dft", "known_error": "In our tests of r²SCAN on 200 measured infrared and Raman lines of 41 crystals, half of the frequencies were within 1.6% and nine in ten within 7%, soft ones worst, but no intensity was compared with a measurement; none of those tests was on a magnet or was in PBEsol+U."}, "notes": ["By symmetry, the optical modes are 6Ag + 6B2g + 6B3g, seen in Raman spectra alone; and 9B1u + 9B2u + 9B3u, seen in infrared spectra alone.", "Only a few kinds of bond are examined in naming a mode's motion, so it may also stretch others.", "The lines are at their harmonic, transverse frequencies, and a negative one is imaginary. Stability away from Γ wasn't calculated. Intensities are areas, averaged over directions and for a mole of the formula as it's written. A relative one has the largest as 100, and is null where symmetry forbids the line. Brackets give the direction of the field that is absorbed. Only the main shares of the kinetic energy are given.", "The remaining notes are on the crystal's structure and ground state.", "r²SCAN can choose the wrong magnetic order, or give one to a crystal that really has none."], "caution": "Some of these results are doubtful; see the notes after them.", "structure": {"cell": {"a": 3.372, "b": 3.901, "c": 15.558}, "sites": [["Sr", "1a", 0, 0, 0], ["Sr", "2q", 0, 0, 0.2527], ["Ca", "1c", 0, 0, 0.5], ["Cu", "2t", 0.5, 0.5, 0.1262], ["Cu", "2t", 0.5, 0.5, 0.3777], ["O", "1f", 0.5, 0.5, 0], ["O", "1h", 0.5, 0.5, 0.5], ["O", "2s", 0.5, 0, 0.1266], ["O", "2s", 0.5, 0, 0.3818], ["O", "2t", 0.5, 0.5, 0.2524]], "relaxed_in": "r²SCAN", "starting_structure": "a calculated one from the Materials Project"}, "values": {"infrared_active_lines": 27, "strongest_line_cm-1": null}, "ground_state": {"method": "r²SCAN", "program": "dft", "energy_above_hull_meV_per_atom": 17, "magnetic_order": "antiferromagnetic"}, "notes_on_the_results": {"notes": ["In r²SCAN the gap is under 0.3 eV, so the crystal was relaxed again in PBEsol+U, with a U of 7 eV on Cu. These results are for that crystal, and the structure that is given is the one from which it began. The new cell is 0.8% smaller, and its gap on the k-mesh is 0.18 eV. In PBEsol+U the least direct gap is only 0.29 eV, under our limit of 0.3 eV, below which the response to a field may not be converged. So the spectrum's numbers are only as calculated, and the instability is unsure too. None but the number of lines counts as a value.", "The second strongest line, at 517 cm⁻¹, is 90% as strong as the strongest, so a small error could make them change places.", "The Born charges, as means over directions and each element's atoms, are 2.48 for Sr, 2.42 for Ca, 1.99 for Cu and −2.23 for O. A line's dipole needn't follow from the mean Born charges, since their principal values run from 0.26 to 2.89 for Cu and from −3.57 to −1.48 for O.", "An imaginary frequency means that in PBEsol+U the crystal would distort along that vibration. Moving the atoms along the vibration at 104i cm⁻¹ would lower the space group to Pmm2.", "The highest longitudinal wave lies at 637 cm⁻¹.", "The remaining notes are on the crystal's structure and ground state.", "Without a U, the gap in r²SCAN of a compound with moments on an open d shell can be several times too narrow."]}, "run_times": {"this_property": ["PBEsol+U single point, 2 runs (32 atoms, 24 k-points, spin-polarised): 18 to 24 s each on 4 vCPUs (AMD EPYC).", "PBEsol+U single point, 2 runs (32 atoms, spin-polarised): 16 s (96 k-points) and 20 s (128 k-points) on 16 vCPUs (AMD EPYC).", "PBEsol+U search for the lowest filling of the orbitals (32 atoms, 9 k-points, spin-polarised, light settings): 2.3 min on 4 vCPUs (AMD EPYC).", "PBEsol+U relaxation (32 atoms, 48 k-points, spin-polarised, 6 steps): 20 s on 16 vCPUs (AMD EPYC).", "PBEsol+U single point with band energies, 3 runs (32 atoms, 96 k-points, spin-polarised): from 26 s (bands at 16 k-points) to 51 s (bands at 78 k-points) on 16 vCPUs (AMD EPYC), summing to 1.9 min.", "PBEsol+U DFPT Γ-point phonons, permittivity and Born charges with their ground state (32 atoms, 96 k-points, further k-points of its own for the field's response, spin-polarised): 16 min on 16 vCPUs (AMD EPYC).", "Together these used 5.2 vCPU-hours."]}}